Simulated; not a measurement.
{"formula": "Rb2NaTlF6", "space_group": "C2/m", "property": "Bader charges", "method": {"name": "r²SCAN, with Bader's analysis of the density", "program": "our DFT code", "known_error": "In our tests on over 100 crystals, our DFT code's and VASP's mean charges of an element differed by 0.01 e in the median, and by about 0.3 e at most, in perchlorates, where our DFT code's match a calculation with all the electrons."}, "notes": ["A Bader charge is not an oxidation state: in a salt it's usually smaller, and in an alloy it also counts how the atoms share the space.", "Our own script averages the atoms' charges, and gives any maximum of the density on a bond between two like atoms of a non-metal or metalloid to those atoms.", "The values leave out spin–orbit coupling.", "The remaining notes are on the crystal's structure and ground state.", "The gap of a halide in r²SCAN is typically 25 to 35% too narrow, by our tests."], "values": {"mean_charges_e": {"Rb": 0.91, "Na": 0.9, "Tl": 1.9, "F": -0.77}, "mean_basin_volumes_Å3": {"Rb": 25.5, "Na": 7.6, "Tl": 14.4, "F": 16.2}}, "structure": {"cell": {"a": 10.77, "b": 6.206, "c": 6.24, "beta": 125.4}, "sites": [["Rb", "4i", 0.2502, 0, 0.7496], ["Na", "2a", 0, 0, 0], ["Tl", "2d", 0, 0.5, 0.5], ["F", "4i", 0.2546, 0, 0.224], ["F", "8j", 0.0156, 0.2543, 0.2705]], "relaxed_in": "r²SCAN", "starting_structure": "a calculated one from the Alexandria database"}, "ground_state": {"method": "r²SCAN", "program": "our DFT code", "energy_above_hull_meV_per_atom": 0, "magnetic_order": "none"}, "notes_on_the_results": {"notes": ["The remaining notes are on the crystal's structure and ground state.", "The crystal's relaxation began in space group P2_1/c with 20 atoms in the primitive cell, and ended within 0.03 Å of the higher symmetry of space group C2/m."]}, "run_times": {"this_property": ["Our DFT code, r²SCAN single point with Bader charges (10 atoms, 6×6×6 k-mesh): 33 s on 4 vCPUs (Intel Xeon)."]}}